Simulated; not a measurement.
{"material": "amorphous Hf₀.₇Tm₀.₃O₁.₈₅ on InGaAs₂", "family": "amorphous insulators on silicon, germanium and other cubic channels", "design": {"channel": "InGaAs2", "host": "Hf", "guest": "Tm", "share": 0.3, "nitrogen": 0}, "what": "one cell of amorphous Hf₀.₇Tm₀.₃O₁.₈₅", "formula": "Hf24Tm10O63", "method": "Quenched from the melt with the learned potential PET-MAD, which also gave the vibrations, and relaxed with its cell in r²SCAN (our DFT code). The gap with vibrations is from one snapshot, so its difference from the gap at rest is noisy. A gap is at Γ. It passes over one filled level for every 20 anions, and up to as many empty ones that are spread over fewer than ten atoms. The optical permittivity is from r²SCAN in VASP.", "check_against_measurements": {"summary": "This method failed its check, against internal photoemission from one group on 12 channels and photoemission from seven groups on silicon. Between channels, a change in the insulator's conduction edge over the channel's valence edge was 0.68 eV off (root mean square), where 0.5 was allowed and predicting no change gives 0.70. A change of insulator was 0.69 eV off for electrons, against 0.64, and 0.87 for holes, against 0.92. Without silica, both were about twice as far off as predicting no change. Against internal photoemission, the conduction edges of insulators other than silica lay 0.5 eV too low on silicon, on average, and 0.5 eV too high on germanium. Barriers for holes were 0.7 eV too high on average, and Al₂O₃'s and HfO₂'s on silicon 0.9 to 2.3 eV too high. Nine of the alloy channels weren't compared, SiGe among them. The channel's gap, which the barrier for electrons subtracts, is unchecked, as are the density, the permittivity and the bonds.", "properties": {}}, "known_limit": "Where our DFT code holds a lanthanide's 4f shell in the core, it uses pslibrary's PAW files with an added f projector. That projector was set by agreement with VASP, so a repeat in VASP isn't wholly independent.", "caveats": ["The learned potential treated Tm as Lu. DFT has Tm with its 4f shell in the core, so the edges leave out any 4f levels.", "By our own rule, a cell is partly crystallised if its cations' strongest Bragg peak is over half a perfect crystal's. Glassy ones have 0.15 to 0.4 of it, and some lie between.", "The hybrid's gaps of these glasses can miss those of real films by about 2 eV either way. Silica's is 9.9 eV against a measured 8.9 (Afanas'ev and Stesmans, 2000)."], "quench_ps": 14.4, "partly_crystallised": false, "density_g_cm3": 8.888, "optical_permittivity_zz": 4.037, "gap_ev": {"r2scan": 4.591, "hse06": 5.659, "dielectric_dependent_pbe0": 6.388, "dielectric_dependent_pbe0_with_vibrations": 6.046}, "cations": {"Hf": {"anions_around": 6.167, "median_bond_angstrom": 2.103}, "Tm": {"anions_around": 6.5, "median_bond_angstrom": 2.233}}, "largest_force_left_ev_angstrom": 0.046, "structure_from_learned_potential": {"lattice_angstrom": [[10.9, 0.0, 0.0], [0.0, 10.9, 0.0], [0.0, 0.0, 10.9]], "sites_fractional": [["Hf", 0.2374, 0.4547, 0.1421], ["O", 0.6892, 0.2293, 0.7487], ["O", 0.7249, 0.122, 0.3646], ["O", 0.4014, 0.522, 0.0754], ["Hf", 0.2097, 0.1521, 0.6423], ["Hf", 0.9094, 0.1322, 0.4143], ["Tm", 0.0881, 0.0988, 0.0904], ["Hf", 0.6045, 0.9936, 0.4455], ["O", 0.969, 0.9533, 0.0375], ["O", 0.5442, 0.3366, 0.278], ["O", 0.9538, 0.7428, 0.624], ["Hf", 0.8417, 0.9108, 0.1844], ["O", 0.5043, 0.039, 0.2963], ["O", 0.5051, 0.9026, 0.8155], ["O", 0.4766, 0.1685, 0.0853], ["Tm", 0.7934, 0.611, 0.9108], ["Hf", 0.3689, 0.0301, 0.1703], ["O", 0.255, 0.6324, 0.2254], ["Hf", 0.3837, 0.7318, 0.1095], ["O", 0.7407, 0.4813, 0.7599], ["O", 0.9719, 0.4204, 0.5563], ["O", 0.0023, 0.2634, 0.0619], ["O", 0.7229, 0.778, 0.8171], ["O", 0.9721, 0.7107, 0.8955], ["Tm", 0.7123, 0.3325, 0.9203], ["Hf", 0.5255, 0.2141, 0.6664], ["O", 0.1759, 0.7654, 0.4414], ["O", 0.4497, 0.9069, 0.0538], ["Tm", 0.3586, 0.2302, 0.9269], ["Hf", 0.8964, 0.382, 0.1548], ["Hf", 0.0892, 0.8841, 0.6349], ["O", 0.5036, 0.8357, 0.5065], ["O", 0.6428, 0.5039, 0.9984], ["O", 0.5059, 0.6902, 0.2406], ["Hf", 0.1537, 0.642, 0.8775], ["Hf", 0.4791, 0.5396, 0.8882], ["O", 0.0623, 0.4701, 0.2502], ["Hf", 0.8411, 0.3422, 0.6689], ["O", 0.712, 0.3871, 0.534], ["O", 0.7769, 0.5064, 0.2328], ["Hf", 0.0604, 0.5917, 0.6063], ["O", 0.7773, 0.7899, 0.0481], ["O", 0.1177, 0.5201, 0.0132], ["O", 0.7219, 0.639, 0.5012], ["O", 0.0751, 0.1862, 0.4874], ["Tm", 0.7789, 0.0518, 0.7056], ["Hf", 0.1206, 0.3545, 0.4177], ["O", 0.3141, 0.8623, 0.2488], ["O", 0.308, 0.546, 0.8434], ["O", 0.2109, 0.0901, 0.2416], ["O", 0.9828, 0.7946, 0.2698], ["O", 0.7428, 0.8776, 0.3433], ["Tm", 0.8282, 0.4791, 0.4144], ["O", 0.9259, 0.3047, 0.3371], ["Hf", 0.6218, 0.1717, 0.206], ["Hf", 0.6219, 0.8804, 0.9745], ["O", 0.5322, 0.6403, 0.7189], ["O", 0.5193, 0.7071, 0.9749], ["O", 0.4804, 0.3852, 0.6146], ["O", 0.8844, 0.4549, 0.9872], ["O", 0.9523, 0.6236, 0.4352], ["O", 0.8546, 0.1779, 0.5833], ["O", 0.2761, 0.3607, 0.3033], ["O", 0.5, 0.1858, 0.4843], ["O", 0.1713, 0.7232, 0.7026], ["Hf", 0.0589, 0.361, 0.9041], ["O", 0.7398, 0.8856, 0.5831], ["Hf", 0.8497, 0.7852, 0.4692], ["Hf", 0.4249, 0.3482, 0.4294], ["O", 0.9641, 0.0454, 0.255], ["Hf", 0.0939, 0.6537, 0.3178], ["O", 0.4772, 0.5367, 0.4399], ["Hf", 0.8937, 0.8749, 0.8933], ["O", 0.1579, 0.2505, 0.792], ["O", 0.0549, 0.5051, 0.7713], ["O", 0.743, 0.9971, 0.8894], ["Tm", 0.3863, 0.7195, 0.3958], ["O", 0.1707, 0.5295, 0.4696], ["O", 0.6904, 0.0043, 0.1244], ["Tm", 0.1362, 0.9467, 0.3555], ["O", 0.2237, 0.3146, 0.0259], ["O", 0.9049, 0.2825, 0.8282], ["O", 0.2478, 0.7713, 0.9734], ["O", 0.2073, 0.9941, 0.532], ["O", 0.951, 0.9583, 0.7436], ["O", 0.5061, 0.349, 0.8673], ["Hf", 0.5997, 0.5265, 0.5874], ["O", 0.7444, 0.2755, 0.1122], ["O", 0.1828, 0.9883, 0.7567], ["Hf", 0.5908, 0.8188, 0.6811], ["O", 0.3758, 0.1433, 0.7431], ["O", 0.2664, 0.0602, 0.0022], ["Tm", 0.5835, 0.5144, 0.1888], ["O", 0.5929, 0.0362, 0.6299], ["O", 0.9689, 0.9449, 0.4828], ["Tm", 0.3184, 0.9246, 0.8743], ["O", 0.2683, 0.2947, 0.5303]]}, "structure_after_r2scan": {"lattice_angstrom": [[10.912, -0.032, -0.22], [-0.032, 10.834, 0.119], [-0.22, 0.119, 11.038]], "sites_fractional": [["Hf", 0.2392, 0.4527, 0.144], ["O", 0.6866, 0.2324, 0.7474], ["O", 0.7231, 0.1042, 0.3694], ["O", 0.4015, 0.5071, 0.0697], ["Hf", 0.2014, 0.1548, 0.6497], ["Hf", 0.9073, 0.1304, 0.4179], ["Tm", 0.0937, 0.1083, 0.0952], ["Hf", 0.5818, 0.0182, 0.4652], ["O", 0.9776, 0.9629, 0.0316], ["O", 0.5455, 0.3313, 0.2843], ["O", 0.9532, 0.7382, 0.6242], ["Hf", 0.8605, 0.9075, 0.1791], ["O", 0.5002, 0.0494, 0.3006], ["O", 0.4997, 0.8924, 0.8206], ["O", 0.4794, 0.1671, 0.0838], ["Tm", 0.7933, 0.614, 0.9025], ["Hf", 0.3716, 0.0256, 0.1689], ["O", 0.2605, 0.6273, 0.2211], ["Hf", 0.3895, 0.7297, 0.1072], ["O", 0.7376, 0.4826, 0.7521], ["O", 0.9619, 0.4291, 0.5559], ["O", 0.9874, 0.2626, 0.059], ["O", 0.7251, 0.7856, 0.8028], ["O", 0.9749, 0.7143, 0.8932], ["Tm", 0.7171, 0.3306, 0.9183], ["Hf", 0.5145, 0.216, 0.6864], ["O", 0.1955, 0.7598, 0.4295], ["O", 0.4551, 0.9074, 0.0519], ["Tm", 0.3479, 0.238, 0.9317], ["Hf", 0.898, 0.3843, 0.1565], ["Hf", 0.0819, 0.8874, 0.6413], ["O", 0.4958, 0.8464, 0.5057], ["O", 0.6443, 0.501, 0.9867], ["O", 0.5117, 0.6734, 0.236], ["Hf", 0.1534, 0.6433, 0.8754], ["Hf", 0.4764, 0.5403, 0.8839], ["O", 0.065, 0.468, 0.2465], ["Hf", 0.8366, 0.3429, 0.6621], ["O", 0.7088, 0.3926, 0.5268], ["O", 0.7802, 0.5074, 0.2262], ["Hf", 0.0613, 0.5914, 0.6042], ["O", 0.7852, 0.7905, 0.0368], ["O", 0.1214, 0.5177, 0.0099], ["O", 0.7188, 0.6423, 0.509], ["O", 0.0665, 0.1933, 0.5068], ["Tm", 0.7715, 0.0543, 0.7081], ["Hf", 0.1242, 0.3538, 0.4191], ["O", 0.3324, 0.8552, 0.2417], ["O", 0.3032, 0.5403, 0.842], ["O", 0.2194, 0.0834, 0.2468], ["O", 0.0262, 0.8059, 0.2388], ["O", 0.7811, 0.8302, 0.3158], ["Tm", 0.8248, 0.4924, 0.4114], ["O", 0.9259, 0.3047, 0.3384], ["Hf", 0.6259, 0.1632, 0.2035], ["Hf", 0.6241, 0.8814, 0.9761], ["O", 0.5278, 0.6408, 0.7196], ["O", 0.5225, 0.702, 0.9777], ["O", 0.4829, 0.3838, 0.6164], ["O", 0.8829, 0.4571, 0.9846], ["O", 0.9545, 0.6397, 0.4239], ["O", 0.8438, 0.1786, 0.5801], ["O", 0.2768, 0.3602, 0.3089], ["O", 0.5005, 0.1841, 0.5001], ["O", 0.1713, 0.7267, 0.7024], ["Hf", 0.0539, 0.3621, 0.9064], ["O", 0.7243, 0.9062, 0.567], ["Hf", 0.8357, 0.7895, 0.4814], ["Hf", 0.4303, 0.3494, 0.4296], ["O", 0.9667, 0.0508, 0.2582], ["Hf", 0.1, 0.6556, 0.3119], ["O", 0.4759, 0.5353, 0.4448], ["Hf", 0.8966, 0.8793, 0.8957], ["O", 0.1611, 0.2585, 0.7996], ["O", 0.0514, 0.5075, 0.7703], ["O", 0.7424, 0.9999, 0.8926], ["Tm", 0.396, 0.7169, 0.3888], ["O", 0.1674, 0.5233, 0.4737], ["O", 0.6953, 0.0005, 0.1278], ["Tm", 0.139, 0.9429, 0.3584], ["O", 0.2106, 0.3015, 0.042], ["O", 0.9025, 0.2845, 0.8239], ["O", 0.254, 0.7693, 0.9682], ["O", 0.2014, 0.9947, 0.5424], ["O", 0.9405, 0.9561, 0.7392], ["O", 0.5035, 0.3437, 0.8609], ["Hf", 0.6024, 0.5255, 0.596], ["O", 0.7383, 0.2813, 0.1153], ["O", 0.1684, 0.9945, 0.7643], ["Hf", 0.582, 0.8246, 0.6832], ["O", 0.3682, 0.1359, 0.7608], ["O", 0.2653, 0.0614, 0.0059], ["Tm", 0.587, 0.5017, 0.1758], ["O", 0.5775, 0.0342, 0.6543], ["O", 0.9692, 0.9429, 0.4807], ["Tm", 0.3182, 0.9335, 0.8752], ["O", 0.2734, 0.2868, 0.5315]]}, "run_times": ["r²SCAN and HSE06 on the channel's crystal in our DFT code (8 atoms): 279 s on 16 vCPUs (AMD EPYC).", "melt, quench and vibrations of the glass with PET-MAD, 6 runs (97 atoms): 1,733 to 1,949 s each on 4 vCPUs (AMD EPYC).", "r²SCAN relaxation of the glass in our DFT code, 6 runs (97 atoms): 218 to 363 s each on 16 vCPUs (Intel Xeon).", "levels of the glass in our DFT code, once with HSE06 and twice with dielectric-dependent PBE0, 6 runs (97 atoms): 447 to 944 s each on 16 vCPUs (AMD EPYC, Intel Xeon).", "melt and quench of the insulator on the channel with PET-MAD, 10 runs (234 atoms): 416 to 1,401 s each on 16 vCPUs (AMD EPYC, Intel Xeon).", "r²SCAN relaxation of the stack in our DFT code, 10 runs (234 atoms): 412 to 1,398 s each on 16 vCPUs (Intel Xeon)."]}